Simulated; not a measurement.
{"formula": "Sc2PtGa8", "space_group": "P4/mmm", "property": "optical response and colour of a metal", "method": {"name": "r²SCAN", "program": "dft", "known_error": "In our tests on 21 metals, its reflectance near 633 nm missed the measured one by 4 percentage points in the median, but by 19 to 28 in copper, TiN and AuAl₂, and in an earlier test by 38 in VN."}, "notes": ["The spectrum is that of independent particles, without local fields or spin–orbit coupling. The free electrons' damping isn't calculated, but taken as 0.1 eV. The transitions between bands are smeared by 0.1 eV, and their lifetimes, which would smooth peaks and dips, are left out.", "A reflectance is a flat surface's at normal incidence, and the colour is that of its mirror reflection in daylight. They and ε are means over polarisations. The film is free-standing and has that mean ε, and the sunlight is AM1.5G. The sphere is far smaller than the wavelength, and a value for a range is a mean over photon energy.", "The lowest plasmon is taken as the first energy at which ε₁ rises through zero with an ε₂ under 2, or under 5 if that zero is sharp. The strongest peak of energy loss can lie far higher. Over 8 eV ε₁ often grazes zero, so the plasmon can be many eV wide, and another zero could have counted. Its energy hasn't been tested against measurement."], "values": {"unscreened_plasma_energy_of_free_electrons_eV": 5.42, "least_unscreened_plasma_energy_over_polarisations_eV": 3.81, "polarisation_of_plasmon_and_onset": "across c", "lowest_plasmon_eV": 14.64, "interband_onset_eV": null, "reflectance_percent": {"450 nm": 62, "550 nm": 63, "633 nm": 62, "650 nm": 62}, "permittivity_at_633_nm": {"ε1": -4.5, "ε2": 28}, "interband_ε2": {"0.5 eV": 53, "0.75 eV": 42, "1 eV": 33, "1.25 eV": 36, "1.5 eV": 30, "2 eV": 27, "3 eV": 16, "5 eV": 8.0}, "plasmonic_quality_−ε1/ε2_at_633_nm": 0.16, "colour_CIELAB": {"L*": 83, "a*": 0, "b*": 0, "C*": 0}, "sunlight_absorbed_by_an_opaque_piece_percent": 34, "daylight_through_a_10_nm_film_percent": 16, "width_of_hyperbolic_range_eV": 0.0, "absorption_of_a_small_sphere_in_water_um2_per_um3": {"400 to 700 nm": 12, "700 to 1350 nm": 4.2}, "mean_interband_ε2_from_800_to_2500_nm": 37}, "structure": {"cell": {"a": 4.199, "c": 10.705}, "sites": [["Sc", "2g", 0, 0, 0.3158], ["Pt", "1a", 0, 0, 0], ["Ga", "2e", 0, 0.5, 0.5], ["Ga", "2h", 0.5, 0.5, 0.309], ["Ga", "4i", 0, 0.5, 0.1338]], "relaxed_in": "r²SCAN", "starting_structure": "a calculated one from the Alexandria database"}, "ground_state": {"method": "r²SCAN", "program": "dft", "energy_above_hull_meV_per_atom": 18, "magnetic_order": "none"}, "notes_on_the_results": {"notes": ["The free electrons' plasma energy is 5.42 eV (6.1 across c and 3.8 along c). The plasmon is given for light polarised across c, where the crystal conducts best. With the transitions between bands, the lowest plasmon lies at 14.64 eV, where that polarisation's ε₁ rises through zero and ε₂, with the free electrons' part, is 0.36.", "For light polarised across c, the ε₂ of the transitions between bands is already over 1 at 0.3 eV, the lowest energy that is looked at, so no onset is given. A clear window, in which it stays under 1 just above the plasmon, is looked for only where the plasmon lies under 5 eV.", "At 633 nm, depending on the polarisation, it reflects 63% across c and 60% along c, a contrast of 3 points.", "The absorption of a small sphere of it in water has no strong, clear peak between 0.5 and 5 eV, but rises to 61 μm² per μm³ by 5 eV. The sphere's plasmon needs ε₁ near −3.5 and a small ε₂.", "From 0.90 eV to 1.32 eV, ε₁ is negative for one polarisation and positive for another, and that is the widest of several such stretches. But to count as hyperbolic it has to be larger in size than ε₂ in both, and no such range is 0.05 eV wide. Within that stretch it comes nearest at 1.08 eV, where ε is −17 + 33i across c and 10 + 46i along c."]}, "run_times": {"this_property": ["r²SCAN single point with independent-particle optics (11 atoms, 324 k-points, 162-point k-mesh for the optics, 146 bands, k·p interpolation between the k-points): 98 s on 4 vCPUs (AMD EPYC)."]}}